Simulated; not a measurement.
{"subject": "A step of wet etching: the Si–N bond of Si(CH₃)(OH)₂–NHSiH₃, attacked in water by HF₂⁻, with 3 further water molecules", "context": "The cluster is a free molecule that stands for one site of SiCN, with no lattice to hold it. The etchant is met in buffered and dilute HF. Clusters and etchants are crossed systematically, so this needn't be a workable etch, and one step's rate isn't a film's etch rate.", "cluster_smiles": "C[Si:1](O)(O)[NH:2][SiH3]", "etchant_smiles": "[F-:3].F", "numbered_atoms": "1 is the centre, 2 leaves it, and 3 or an atom like it attacks. Protons on N, O, S and halogens are free to move, so the names are of the starting forms.", "total_charge": -1, "method": {"search": "A learned potential (OrbMol-v2), with a correction for the solvent that we fitted to DFT, searched at random for the complexes, intermediates and saddles, with protons passing directly or by way of the other molecules. It kept only paths on which the named etchant breaks the named bond, though a water may bind the centre too, and which leave the cluster's other bonds whole. So an attack by another of the molecules, on another bond or on a capping group may be faster. Most of that search ran on a quicker network that we taught to copy the potential, which then refined the lowest. All structures are closed shells, so no path by way of radicals, or of the solid's own electrons and holes, was searched.", "structures_and_vibrations": "B3LYP-D4 in PySCF, in a C-PCM continuum of water with SMD's radii (but at least 2 Å for metals), then converged the lowest candidates, followed each saddle downhill to both its ends by relaxations in short steps, and gave the vibrations, by differences of its forces. Its basis is def2-SVP on H to F, and def2-TZVP on heavier atoms without the main groups' f functions, with diffuse functions on N, chalcogens and halogens. Every structure, vibration and energy here is from DFT or beyond. ", "energies": "Final energies are single points by PySCF, in the def2-TZVPD basis with density fitting, in SMD's continuum of water at 25 °C, with SMD18's radii for Br and I and at least 2 Å for each metal. Elements past Kr have def2's scalar-relativistic core potentials, and there is no other relativity, no spin–orbit coupling and no counterpoise correction. The second continuum is C-PCM, with 1.2 times the van der Waals radii (1.32 Å for H, and at least 2.4 Å for metals) and no surface tensions. The values in a vacuum are on the same structures. There most ions with two or more negative charges don't bind their last electrons, which only the basis holds in. CCSD(T) is a composite estimate of its basis limit in a vacuum, with ωB97M-V's solvation energy added: Hartree–Fock in quadruple zeta, MP2's correlation extrapolated from triple and quadruple zeta (both by PySCF), and Psi4's DLPNO-CCSD(T) less its local MP2 in triple zeta, with its normal cut-offs, but for a tight one on pairs and looser ones on triples. The bases are jun-cc-pV(n+d)Z for H, B to F and Al to Cl, cc-pwCVnZ for the d block, and aug-cc-pwCVnZ less its highest diffuse shell for the heavier p block, with core potentials from Cu on. The d block's outer cores and the heavier p block's d shells are correlated, and other cores are frozen. On 14 small reactions of ours, the local approximation was 0.014 eV (0.6% of their mean size) from canonical CCSD(T) on average, and at most 0.04 eV (3%), and bound every complex a little too weakly.", "charges_and_bond_orders": "Charges, Wiberg's bond orders (both in intrinsic atomic orbitals) and frontier levels are ωB97M-V's in SMD. Atoms are numbered by their lines in that point's own structure, and angles are in degrees.", "free_energies": "A free energy adds to each method's energy the zero-point and thermal terms of a rigid rotor and harmonic oscillator, with Grimme's free-rotor entropy for soft modes, at 1 mol/L. Each state is the lowest arrangement that was found for it, with no symmetry number or entropy of conformers, so values are for one bond. Changes of conformer and of hydrogen bonds, the moves of protons away from an intermediate's centre or within the reactants' and products' complexes, and a metal's uptake of water are all taken to be fast.", "barriers_and_rates": "The barrier is the largest rise in free energy along the path, from the separate reactants, their complex, or any intermediate that is reached before that rise's top. B3LYP-D4, with estimated thermal terms, judges which minima off the path are so reached. But where such a minimum seemed deep enough to raise the barrier, and its way in lay within about 30 kJ/mol of that top, ωB97M-V at 25 °C settles it for all methods. Every method's barrier is along the path that is lowest by ωB97M-V, which needn't be its own lowest. Rates are Eyring's, with no tunnelling or recrossing. The continuum is that of pure water at 25 °C at every temperature, which is a rough stand-in for a hot or concentrated bath, and its own entropy is counted in the energy. Bringing molecules together costs a gas's entropy here, so a barrier from the separate reactants probably grows too fast with temperature, by roughly 15 kJ/mol in 100 K, and these rates give no reliable activation energy."}, "known_errors": "These calculations missed their check against measurements, in every method. On 31 measured rates of molecules in water, ωB97M-V's barriers are 13 kJ/mol (17%) off on average, which is over a hundredfold in rate. It orders 49 of 53 clearly different pairs of molecules' rates rightly, but its differences are about as far off as the measured ones are large. Against 19 etch rates of Si, Ge and their compounds, each taken as one site's barrier, it's 27 kJ/mol (30%) off, and orders only 16 of 21 clear pairs rightly, so it doesn't predict selectivities. Its 22 activation energies are 30 kJ/mol (51%) too low on average. No molecule tested an oxidation, fluoride's attack on Si, or any bond of Si or Ge but Si–O, and nothing tested HfO₂, ZrO₂, a low-k film or any III–V compound but AlN. For Si–N bonds, ωB97M-V's barriers are 38 kJ/mol (40%) too low on average against six etch rates of silicon nitride, and they wrongly make it faster than silica in dilute HF. In our own tests, three new searches in place of the one, with an earlier and less thorough way of following them up, moved 102 barriers by 4 kJ/mol (6%) on average, 13 of them by over 10, and by at most 26. Converging and vibrating the structures again in a triple-zeta basis on every atom moved 21 smaller cases' barriers by 1.2 kJ/mol (1.4%) on average, and by at most 4. The forces leave out the grid's response. Adding it, on a finer grid, moved 34 structures' free energies by 0.3 kJ/mol on average (0.4% of a typical barrier), and by at most 3.", "separate_reactants": {"about": "The zero of every level is the cluster alone at 1 mol/L, and the etchant together with its waters at 1 mol/L, each in the continuum. The etchant's waters are arranged as in a further search, for forms with fewer hydrogen bonds, whose softer vibrations lower the free energy. ", "cluster": {"centre": "Si2", "centre's_charge": 1.8, "centre's_neighbours": [{"atoms": "Si2–N5", "group": "NH(Si), which leaves", "length_ang": 1.716, "bond_order": 0.78, "charge": -1.21, "hydrogen_bonds_accepted": 0}, {"atoms": "Si2–C1", "group": "CH₃", "length_ang": 1.847, "bond_order": 0.8, "charge": -0.94, "angle_from_the_leaving_atom": 115}, {"atoms": "Si2–O3", "group": "OH", "length_ang": 1.658, "bond_order": 0.73, "charge": -0.91, "hydrogen_bonds_accepted": 0, "angle_from_the_leaving_atom": 102}, {"atoms": "Si2–O4", "group": "OH", "length_ang": 1.66, "bond_order": 0.74, "charge": -0.91, "hydrogen_bonds_accepted": 0, "angle_from_the_leaving_atom": 112}], "highest_filled_eV": -9.726, "lowest_empty_eV": 0.77, "imaginary_modes_counted_as_real_per_cm": ["8i"]}, "etchant_with_its_waters": {"molecules": "HF₂⁻ + 3 H₂O", "highest_filled_eV": -11.33, "imaginary_modes_counted_as_real_per_cm": ["52i"]}}, "mechanism": "associative: the centre takes a new group, and the bond breaks afterwards", "lowest_path_found": [{"point": "the reactants' complex", "molecules": "Si₂CH₉NO₂ + HF₂⁻ + 3 H₂O", "free_energy_at_25_C_kJ_per_mol": {"ωB97M-V": 26.7, "PBE0-D3(BJ)": 18.4, "r²SCAN-D4": 14.3, "LC-ωPBE-D3(BJ)": 30.1, "ωB97M-V in C-PCM": 21.2}, "energy_without_thermal_terms_by_ωB97M-V_kJ_per_mol": -54.2, "centre": "Si2", "centre's_charge": 1.78, "centre's_neighbours": [{"atoms": "Si2–N5", "group": "NH(Si), which leaves", "length_ang": 1.749, "bond_order": 0.71, "charge": -1.19, "hydrogen_bonds_accepted": 1}, {"atoms": "Si2–C1", "group": "CH₃", "length_ang": 1.849, "bond_order": 0.8, "charge": -0.93, "angle_from_the_leaving_atom": 114}, {"atoms": "Si2–O3", "group": "OH", "length_ang": 1.642, "bond_order": 0.79, "charge": -0.94, "hydrogen_bonds_accepted": 0, "angle_from_the_leaving_atom": 108}, {"atoms": "Si2–O4", "group": "OH", "length_ang": 1.646, "bond_order": 0.77, "charge": -0.94, "hydrogen_bonds_accepted": 0, "angle_from_the_leaving_atom": 107}]}, {"point": "saddle 1", "what": "Between the two ends of its descents, Si2–F8 forms.", "unstable_mode_per_cm": "150i", "that_mode_mostly_changes": ["Si2–F8"], "free_energy_at_25_C_kJ_per_mol": {"ωB97M-V": 72.8, "PBE0-D3(BJ)": 74.9, "r²SCAN-D4": 63.2, "LC-ωPBE-D3(BJ)": 76.1, "ωB97M-V in C-PCM": 80.1}, "energy_without_thermal_terms_by_ωB97M-V_kJ_per_mol": -11.5, "centre": "Si2", "centre's_charge": 1.77, "centre's_neighbours": [{"atoms": "Si2–N5", "group": "NH₂(Si), which leaves", "length_ang": 1.895, "bond_order": 0.5, "charge": -0.96, "hydrogen_bonds_accepted": 0}, {"atoms": "Si2–C1", "group": "CH₃", "length_ang": 1.844, "bond_order": 0.83, "charge": -0.92, "angle_from_the_leaving_atom": 103}, {"atoms": "Si2–O3", "group": "OH", "length_ang": 1.622, "bond_order": 0.83, "charge": -0.94, "hydrogen_bonds_accepted": 0, "angle_from_the_leaving_atom": 100}, {"atoms": "Si2–O4", "group": "OH", "length_ang": 1.65, "bond_order": 0.76, "charge": -0.91, "hydrogen_bonds_accepted": 0, "angle_from_the_leaving_atom": 92}, {"atoms": "Si2–F8", "group": "F", "length_ang": 2.425, "bond_order": 0.15, "charge": -0.7, "hydrogen_bonds_accepted": 2, "angle_from_the_leaving_atom": 166}]}, {"point": "intermediate 1", "what": "an adduct", "molecules": "Si₂CH₁₀NO₂F + F⁻ + 3 H₂O", "free_energy_at_25_C_kJ_per_mol": {"ωB97M-V": 20.0, "PBE0-D3(BJ)": 24.6, "r²SCAN-D4": 14.1, "LC-ωPBE-D3(BJ)": 27.4, "ωB97M-V in C-PCM": 23.1}, "energy_without_thermal_terms_by_ωB97M-V_kJ_per_mol": -72.5, "centre": "Si2", "centre's_charge": 1.81, "centre's_neighbours": [{"atoms": "Si2–N5", "group": "NH₂(Si), which leaves", "length_ang": 2.182, "bond_order": 0.3, "charge": -0.96, "hydrogen_bonds_accepted": 0}, {"atoms": "Si2–C1", "group": "CH₃", "length_ang": 1.866, "bond_order": 0.79, "charge": -0.92, "angle_from_the_leaving_atom": 87}, {"atoms": "Si2–O3", "group": "OH", "length_ang": 1.683, "bond_order": 0.69, "charge": -0.88, "hydrogen_bonds_accepted": 1, "angle_from_the_leaving_atom": 82}, {"atoms": "Si2–O4", "group": "OH", "length_ang": 1.66, "bond_order": 0.74, "charge": -0.92, "hydrogen_bonds_accepted": 1, "angle_from_the_leaving_atom": 87}, {"atoms": "Si2–F7", "group": "F", "length_ang": 1.702, "bond_order": 0.52, "charge": -0.65, "hydrogen_bonds_accepted": 0, "angle_from_the_leaving_atom": 175}]}, {"point": "saddle 2", "what": "Between the two ends of its descents, Si2–N5 breaks.", "unstable_mode_per_cm": "144i", "that_mode_mostly_changes": ["Si2–N5"], "free_energy_at_25_C_kJ_per_mol": {"ωB97M-V": 19.2, "PBE0-D3(BJ)": 25.2, "r²SCAN-D4": 14.1, "LC-ωPBE-D3(BJ)": 29.4, "ωB97M-V in C-PCM": 20.5}, "energy_without_thermal_terms_by_ωB97M-V_kJ_per_mol": -67.8, "note": "By ωB97M-V, with the thermal terms, it lies under a neighbouring minimum, and so is no barrier from that side.", "centre": "Si2", "centre's_charge": 1.83, "centre's_neighbours": [{"atoms": "Si2–N5", "group": "NH₂(Si), which leaves", "length_ang": 2.421, "bond_order": 0.2, "charge": -0.99, "hydrogen_bonds_accepted": 0}, {"atoms": "Si2–C1", "group": "CH₃", "length_ang": 1.859, "bond_order": 0.8, "charge": -0.92, "angle_from_the_leaving_atom": 84}, {"atoms": "Si2–O3", "group": "OH", "length_ang": 1.675, "bond_order": 0.7, "charge": -0.88, "hydrogen_bonds_accepted": 1, "angle_from_the_leaving_atom": 80}, {"atoms": "Si2–O4", "group": "OH", "length_ang": 1.64, "bond_order": 0.79, "charge": -0.94, "hydrogen_bonds_accepted": 0, "angle_from_the_leaving_atom": 85}, {"atoms": "Si2–F7", "group": "F", "length_ang": 1.679, "bond_order": 0.54, "charge": -0.63, "hydrogen_bonds_accepted": 0, "angle_from_the_leaving_atom": 176}]}, {"point": "the products' complex", "molecules": "SiCH₅O₂F + SiH₅N + F⁻ + 3 H₂O", "free_energy_at_25_C_kJ_per_mol": {"ωB97M-V": -12.4, "PBE0-D3(BJ)": -14.6, "r²SCAN-D4": -27.0, "LC-ωPBE-D3(BJ)": -3.3, "ωB97M-V in C-PCM": -17.1}, "energy_without_thermal_terms_by_ωB97M-V_kJ_per_mol": -103.0, "centre": "Si2", "centre's_charge": 1.86, "centre's_neighbours": [{"atoms": "Si2–N5", "group": "NH₂(Si), which leaves", "length_ang": 3.789, "bond_order": 0, "charge": -1.01, "hydrogen_bonds_accepted": 1}, {"atoms": "Si2–C1", "group": "CH₃", "length_ang": 1.836, "bond_order": 0.82, "charge": -0.94}, {"atoms": "Si2–O3", "group": "OH", "length_ang": 1.629, "bond_order": 0.79, "charge": -0.93, "hydrogen_bonds_accepted": 0}, {"atoms": "Si2–O4", "group": "OH", "length_ang": 1.625, "bond_order": 0.8, "charge": -0.94, "hydrogen_bonds_accepted": 1}, {"atoms": "Si2–F8", "group": "F", "length_ang": 1.639, "bond_order": 0.59, "charge": -0.59, "hydrogen_bonds_accepted": 0}]}], "barrier": {"at_25_C_kJ_per_mol": {"ωB97M-V": 72.8, "PBE0-D3(BJ)": 74.9, "r²SCAN-D4": 63.2, "LC-ωPBE-D3(BJ)": 76.1, "ωB97M-V in C-PCM": 80.1}, "range_over_the_methods_kJ_per_mol": 16.9, "that_range_as_percent_of_ωB97M-V's_barrier": 23, "by_ωB97M-V_it_runs": "from the separate reactants to saddle 1", "its_parts_by_ωB97M-V_kJ_per_mol": {"energy_in_a_vacuum": 45.3, "the_continuum": -56.8, "zero_point_energy": 20.8, "thermal_enthalpy": -7.0, "minus_T_times_entropy": 70.5}, "the_same_rise_by_the_structures'_B3LYP-D4_kJ_per_mol": 72.1}, "rates": [{"celsius": 25, "barrier_by_ωB97M-V_kJ_per_mol": 72.8, "log10_of_the_rate_per_second_with_1_mol_per_L_of_etchant": {"ωB97M-V": 0.0, "PBE0-D3(BJ)": -0.3, "r²SCAN-D4": 1.7, "LC-ωPBE-D3(BJ)": -0.5, "ωB97M-V in C-PCM": -1.2}, "log10_of_the_dilute_rate_constant_from_the_separate_reactants_by_ωB97M-V_L_per_mol_s": 0.0}, {"celsius": 80, "barrier_by_ωB97M-V_kJ_per_mol": 85.5, "log10_of_the_rate_per_second_with_1_mol_per_L_of_etchant": {"ωB97M-V": 0.2, "PBE0-D3(BJ)": -0.1, "r²SCAN-D4": 1.6, "LC-ωPBE-D3(BJ)": -0.3, "ωB97M-V in C-PCM": -0.9}}], "net_reaction": {"about": "That bond's reaction with the neutral reagent, between separate molecules in the continuum with no explicit water, each at 1 mol/L but for water, which is pure. Against eight measured equilibria, ωB97M-V's net reactions are 28 kJ/mol (109%) too favourable for the four in which HF replaces a borate's OH, and 6 (47%) off on average for the rest. Against the NBS tables (Wagman et al., J. Phys. Chem. Ref. Data 11, Suppl. 2, 1982), ωB97M-V in SMD hydrates a lone HF 14 kJ/mol (43%) too weakly, and a water 4 kJ/mol (16%) too strongly, which by itself makes the side with HF too high.", "smiles": "C[Si](O)(O)N[SiH3] + F >> C[Si](O)(O)F + N[SiH3]", "free_energy_at_25_C_kJ_per_mol": {"ωB97M-V": -77.1, "PBE0-D3(BJ)": -72.8, "r²SCAN-D4": -81.3, "LC-ωPBE-D3(BJ)": -72.3, "CCSD(T)": -75.5, "ωB97M-V in C-PCM": -78.0}, "energy_without_thermal_terms_by_ωB97M-V_kJ_per_mol": -72.3}, "other_saddles_or_held_points": {"about": "These are the structures' own B3LYP-D4 energies, with no thermal terms, above the reactants' complex. None is on the paths above.", "list": [{"between": ["the reactants' complex", "an adduct"], "is_a_saddle": true, "energy_kJ_per_mol": 60.2, "changing_bonds_ang": ["Si–F 2.11", "F–H 1.26", "F–H 1.05"]}, {"between": ["the reactants' complex", "the products' complex"], "is_a_saddle": true, "energy_kJ_per_mol": 61.0, "changing_bonds_ang": ["Si–N 1.92", "Si–F 2.58"]}, {"between": ["intermediate 1", "an adduct"], "is_a_saddle": true, "energy_kJ_per_mol": 63.8, "changing_bonds_ang": ["N–H 1.31", "F–H 1.35", "O–H 1.22", "O–H 1.06"]}]}, "starts_in_the_search": 9398, "series": ["Si(OH)₂R–NHSiH₃, in which what changes is the group R on the centre", "Si(CH₃)(OH)₂–NHSiH₃ with each etchant"], "structures_ang": {"the separate cluster": ["C -0.008 -0.549 2.143", "Si 0.574 -0.243 0.418", "O 1.085 1.316 0.178", "O 1.817 -1.319 0.195", "N -0.629 -0.401 -0.797", "Si -1.190 0.758 -1.954", "H 0.818 -0.447 2.865", "H -0.801 0.164 2.418", "H -0.417 -1.569 2.237", "H 1.729 1.692 0.794", "H 2.208 -1.370 -0.691", "H -1.064 -1.321 -0.870", "H -2.268 0.112 -2.743", "H -0.120 1.199 -2.888", "H -1.734 1.979 -1.305"], "the reactants' complex": ["C 0.542 -1.015 -3.154", "Si 0.142 -0.360 -1.472", "O 0.670 1.194 -1.409", "O 0.872 -1.357 -0.385", "N -1.567 -0.366 -1.102", "Si -2.583 -1.765 -0.897", "F 0.494 -1.100 2.230", "F 2.298 -0.119 3.262", "O 2.543 2.411 2.339", "O 0.229 2.636 0.819", "O -1.497 0.639 1.688", "H 1.629 -1.014 -3.335", "H 0.063 -0.401 -3.933", "H 0.177 -2.049 -3.262", "H 0.517 1.739 -0.588", "H 0.710 -1.251 0.586", "H -2.063 0.421 -1.531", "H -2.736 -2.574 -2.137", "H -1.994 -2.639 0.146", "H -3.930 -1.312 -0.472", "H 1.458 -0.583 2.783", "H 3.324 2.436 1.767", "H 2.508 1.487 2.679", "H -0.405 2.010 1.243", "H 1.050 2.576 1.364", "H -0.819 0.004 2.013", "H -1.633 0.353 0.757"], "saddle 1": ["C 0.940 -1.097 1.823", "Si 0.226 -0.219 0.367", "O -1.189 0.511 0.678", "O 0.577 -0.726 -1.163", "N 1.349 1.297 0.191", "Si 3.039 1.055 -0.425", "F -2.379 1.443 -1.324", "F -1.099 -2.219 0.015", "O -2.901 -1.188 -1.699", "O -0.184 2.771 -1.689", "O -2.519 -2.586 2.149", "H 1.674 -1.850 1.498", "H 1.452 -0.387 2.492", "H 0.151 -1.607 2.393", "H -1.707 0.912 -0.098", "H 0.112 -1.566 -1.332", "H 1.360 1.804 1.086", "H 3.534 -0.224 0.119", "H 3.846 2.192 0.064", "H 2.959 1.043 -1.896", "H 0.841 1.934 -0.478", "H -2.747 -0.218 -1.620", "H -2.265 -1.589 -1.059", "H -1.058 2.287 -1.633", "H 0.151 2.590 -2.579", "H -2.199 -1.930 2.785", "H -1.963 -2.435 1.334"], "intermediate 1": ["C 0.188 2.618 -0.111", "Si -0.545 1.215 0.877", "O -2.128 0.696 0.639", "O 0.471 0.200 1.710", "N -0.198 -0.044 -0.872", "Si -1.413 -0.017 -2.167", "F -0.944 2.139 2.249", "F 0.385 -2.244 0.851", "O 2.767 -2.349 -0.173", "O -2.266 -2.166 1.117", "O 3.199 0.248 0.824", "H -0.431 2.834 -0.996", "H 1.194 2.355 -0.475", "H 0.264 3.540 0.484", "H -2.760 1.094 1.257", "H 0.485 -0.759 1.434", "H 0.730 0.214 -1.221", "H -2.505 -0.945 -1.815", "H -1.915 1.362 -2.342", "H -0.785 -0.458 -3.438", "H -0.080 -0.998 -0.491", "H 1.837 -2.367 0.190", "H 2.663 -2.386 -1.135", "H -2.368 -1.208 0.953", "H -1.291 -2.301 1.038", "H 2.302 0.375 1.193", "H 3.144 -0.646 0.419"], "saddle 2": ["C 0.097 2.580 0.422", "Si -0.518 1.107 1.374", "O -2.080 0.553 1.134", "O 0.563 0.002 1.923", "N -0.262 -0.027 -0.750", "Si -1.561 0.163 -1.908", "F -0.810 1.851 2.850", "F 0.586 -2.327 0.820", "O 2.802 -2.145 -0.488", "O -2.059 -2.354 1.187", "O 2.725 0.434 -1.450", "H -0.592 2.834 -0.398", "H 1.081 2.371 -0.025", "H 0.191 3.460 1.076", "H -2.699 0.829 1.829", "H 0.620 -0.898 1.493", "H 0.653 0.294 -1.090", "H -2.661 -0.762 -1.558", "H -2.046 1.562 -1.895", "H -1.112 -0.143 -3.294", "H -0.120 -1.002 -0.457", "H 1.939 -2.270 0.002", "H 2.784 -2.791 -1.210", "H -2.196 -1.387 1.159", "H -1.084 -2.446 1.058", "H 2.974 1.001 -0.705", "H 2.786 -0.488 -1.097"], "the products' complex": ["C 1.546 0.014 2.939", "Si 0.122 -0.168 1.793", "O 0.434 -1.336 0.702", "O -0.272 1.260 1.125", "N 1.447 1.184 -1.490", "Si 2.490 -0.185 -1.730", "F -2.376 1.515 -0.215", "F -1.186 -0.662 2.648", "O -1.200 0.690 -2.442", "O -1.390 -1.777 -1.197", "O -3.432 -0.776 0.430", "H 1.320 0.746 3.730", "H 1.792 -0.949 3.413", "H 2.434 0.363 2.388", "H -0.222 -1.522 -0.032", "H -1.130 1.376 0.586", "H 1.827 2.083 -1.786", "H 3.345 0.139 -2.900", "H 1.698 -1.398 -2.042", "H 3.369 -0.496 -0.572", "H 1.004 1.300 -0.573", "H -1.686 1.060 -1.660", "H -0.253 0.894 -2.243", "H -1.294 -0.969 -1.759", "H -2.187 -1.575 -0.652", "H -3.087 0.134 0.207", "H -3.113 -0.942 1.331"]}, "run_times": ["search by a learned potential (OrbMol-v2) plus a model of solvation (27 atoms): 904 s on 32 vCPUs (AMD EPYC).", "convergence of saddles, with the descents to their ends, by B3LYP-D4 in C-PCM water, in PySCF, 5 runs (27 atoms): 594 to 744 s each on 8 vCPUs (AMD EPYC, Intel Xeon).", "relaxation of the lowest candidates by B3LYP-D4 in C-PCM water, in PySCF, 3 runs (27 atoms): 278 to 384 s each on 8 vCPUs (Intel Xeon).", "vibrations by B3LYP-D4 in C-PCM water, in PySCF, 6 runs (15 to 27 atoms): 146 to 1,243 s each on 16 vCPUs (AMD EPYC, Intel Xeon).", "search by a learned potential (OrbMol-v2) plus a model of solvation, 2 runs (12 to 15 atoms): 196 to 333 s each on 16 vCPUs (AMD EPYC).", "relaxation of the lowest candidates by B3LYP-D4 in C-PCM water, in PySCF, 5 runs (2 to 15 atoms): 12 to 168 s each on 4 vCPUs (AMD EPYC).", "vibrations by B3LYP-D4 in C-PCM water, in PySCF, 4 runs (2 to 12 atoms): 7 to 189 s each on 4 vCPUs (AMD EPYC, Intel Xeon).", "search by a learned potential (OrbMol-v2) plus a model of solvation, 3 runs (2 to 10 atoms): 11 to 195 s each on 4 vCPUs (AMD EPYC).", "def2-TZVPD single points in PySCF, in four functionals in SMD water, and in ωB97M-V also in C-PCM and a vacuum, 10 runs (2 to 27 atoms): 11 to 1,214 s each on 4 vCPUs (AMD EPYC, Intel Xeon)."]}